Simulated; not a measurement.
{"material": "amorphous SiO₂/largely crystalline HfO₂ with an oxide layer of 75% Th and 25% Mg", "family": "dipole layers between amorphous silica and largely crystalline hafnia", "design": {"dopant": "Th", "codopant": "Mg", "share": 25}, "added_cations_1e14_per_cm2": {"Mg": 1.81, "Th": 5.44}, "method": "Learned potentials made this structure. NEP89 quenched the two films, and PET-MAD relaxed them, and then, with every mass set to 25 u, melted the middle of the stack at 5000 K, held it at 3200 K for 4.5 ps, cooled it to 1400 K in 9 ps and then to 100 K, and relaxed it. r²SCAN at 500 eV (PAW, Γ point, dipole correction) then relaxed it for up to 12 steps, towards 0.12 eV/Å. Atoms tagged 0 stayed where the potentials put them, and those tagged 2 moved as one body. The undoped stacks' and crystalline oxides' values were calculated beforehand in the DFT code, with the same PAW files. A threshold shift is the vacuum step of a blank, which is the same stack with a layer of HfO₂, less this stack's.", "check_against_measurements": "This method missed its check: for six elements, differences between mean shifts were 0.32 V off, where 0.25 was allowed and predicting no change gives 0.44. That supports a large change's direction, and not its size. The other quantities are unchecked. No measured shift was compared for Th.", "limits": "There is no silicon channel, gate metal or fixed charge, and the layer was put at the interface by hand. The potentials have no explicit long-range electrostatics. PET-MAD's energies favour large dipoles more than r²SCAN's do, so it probably exaggerates differences between layers. The slab's free faces can set its gap. The melt's height is fixed by an assumed volume for each oxide, which the added thickness mostly repeats.", "note": "This is one small glass. Its step scatters from glass to glass by 0.6 to 1.2 V, depending on the layer, so only the mean of many is a prediction. A state's shares are as the DFT code divides it among the atoms, and another division would give other shares.", "zero_of_the_shifts": "The blank only adds HfO₂ to HfO₂, which should shift nothing, yet its vacuum step lies 0.26 ± 0.05 V from that of the stack with no layer, for an unknown cause. So the zero of these shifts is unsure by about that much, and those from the blank were mostly more negative than the measured ones.", "threshold_shift_of_all_cells_V": {"mean": -0.426, "standard_error": 0.066, "cells": 126, "mean_from_the_stack_with_no_layer": -0.151}, "r2SCAN": {"vacuum_step_hafnia_less_silica_eV": -0.933, "slab_gap_eV": 4.228, "highest_filled_state_shares": {"O": 0.95, "Si": 0.0, "Hf": 0.05, "Th": 0.0, "Mg": 0.0}, "lowest_empty_state_shares": {"O": 0.46, "Si": 0.01, "Hf": 0.37, "Th": 0.16, "Mg": 0.01}, "threshold_shift_V": -0.686, "largest_force_left_eV_per_angstrom": 0.059, "dopants": {"Mg": {"effective_coordination_number": 4.33, "oxygen_bond_angstrom": 2.017, "share_of_its_oxygens_on_Si": 0.67, "share_of_its_oxygens_on_Hf": 0.33}, "Th": {"effective_coordination_number": 6.1, "oxygen_bond_angstrom": 2.37, "share_of_its_oxygens_on_Si": 0.39, "share_of_its_oxygens_on_Hf": 0.71}}, "Si_O_Si_bridges": 42, "oxygens_on_one_Si": 13, "O_O_bonds": 0}, "structure_from_the_learned_potentials": {"cell_angstrom": [10.5, 10.5, 30.0], "elements": "O O O O O O Si Si O Si Si O Si Si O O O Si O O O O O Si O Si O O O O O O Si O O Si Si Si O Si O O O O Si O O O Si O O Si Si Si O Si O O O Si O Si O O O Si O O O Si O O O Hf O Hf O O Hf O O O O O Hf Hf O O O O O O Hf O Hf O O O O Hf O O O O O O Hf Hf Hf Hf O O Hf O O O Hf Hf O O O Hf O O O Hf Hf Hf O Hf O O O Hf Hf O O Hf O O O O O Hf O O Th Th Mg O Th Th Th O O Mg Th O O O O O O O O O", "tags": "0100101101011100000011111000011001011101100101010000111000100011111111112112211222121222121121121111222111121211222221222121222221211211121121111111111111111111111111", "positions_angstrom": [[6.141, 8.973, 7.65], [10.24, 5.46, 11.539], [9.391, 1.949, 9.41], [10.166, 5.298, 6.604], [0.866, 7.581, 10.177], [6.963, 2.756, 8.763], [8.362, 3.224, 9.555], [8.522, 2.716, 14.579], [1.742, 6.793, 5.832], [4.434, 8.818, 10.828], [8.683, 5.002, 7.21], [8.961, 0.41, 11.474], [9.08, 4.617, 12.239], [3.886, 10.065, 12.78], [5.403, 3.307, 6.805], [3.148, 7.397, 8.009], [1.824, 9.548, 8.334], [3.17, 6.574, 6.604], [3.683, 3.306, 8.783], [4.172, 9.455, 9.4], [5.302, 9.778, 11.805], [3.998, 10.265, 16.937], [5.773, 7.141, 13.37], [2.969, 3.97, 10.133], [4.751, 7.297, 10.471], [0.199, 6.823, 6.355], [8.494, 9.266, 6.926], [4.538, 7.1, 5.876], [6.724, 8.22, 5.355], [2.447, 2.883, 11.196], [2.098, 6.196, 12.228], [7.877, 6.436, 6.989], [0.592, 8.653, 8.92], [1.776, 5.054, 9.853], [10.077, 9.801, 9.404], [9.037, 0.413, 9.873], [1.091, 0.538, 14.109], [8.64, 0.208, 13.027], [7.638, 0.006, 9.165], [6.473, 5.863, 12.687], [3.798, 1.194, 12.65], [3.407, 5.007, 6.856], [8.854, 4.558, 8.784], [1.915, 8.665, 17.264], [5.357, 8.448, 6.294], [8.09, 5.721, 13.06], [4.016, 9.436, 6.636], [3.345, 3.55, 13.725], [8.147, 7.855, 6.144], [7.968, 3.675, 6.525], [6.979, 1.038, 6.817], [7.304, 10.127, 7.638], [2.768, 2.431, 12.724], [5.225, 5.805, 10.224], [7.937, 1.575, 13.605], [4.506, 4.257, 7.772], [0.11, 7.644, 7.757], [5.345, 5.358, 8.685], [9.414, 3.773, 13.641], [3.329, 9.028, 8.084], [9.567, 7.525, 5.376], [6.842, 2.643, 7.153], [8.355, 3.631, 11.157], [7.36, 3.644, 15.282], [3.127, 8.928, 11.799], [5.214, 0.852, 16.804], [4.162, 4.785, 10.892], [2.21, 9.961, 13.684], [6.6, 5.756, 11.062], [1.133, 6.143, 10.93], [10.039, 0.101, 13.914], [1.337, 1.923, 13.346], [10.365, 3.603, 24.643], [8.692, 5.674, 20.352], [1.889, 4.903, 15.839], [10.363, 10.294, 23.118], [5.114, 9.175, 22.83], [5.313, 4.366, 18.301], [6.294, 8.381, 19.744], [5.113, 6.453, 22.631], [5.114, 3.924, 22.821], [6.862, 3.604, 24.64], [1.72, 4.092, 19.08], [8.613, 9.179, 22.825], [5.204, 1.065, 20.339], [6.863, 5.042, 23.111], [10.366, 6.41, 24.583], [10.361, 1.16, 24.594], [4.198, 2.854, 20.392], [1.613, 9.174, 22.826], [10.008, 10.218, 21.035], [3.319, 5.296, 20.978], [1.613, 7.701, 24.215], [3.239, 0.34, 20.811], [1.272, 6.61, 16.703], [8.614, 3.928, 22.829], [8.262, 5.032, 18.498], [2.772, 1.55, 18.409], [4.582, 4.989, 15.901], [5.245, 6.399, 17.29], [5.121, 1.202, 22.634], [8.614, 6.456, 22.628], [3.36, 8.85, 24.645], [8.236, 7.531, 19.95], [1.987, 8.18, 19.939], [4.802, 9.639, 19.403], [5.098, 4.675, 20.308], [1.614, 2.454, 24.219], [8.613, 7.298, 17.499], [5.113, 7.703, 24.218], [10.086, 2.56, 20.576], [5.278, 6.679, 19.464], [10.366, 5.04, 23.112], [3.364, 6.407, 24.587], [1.618, 6.451, 22.629], [10.362, 8.851, 24.642], [3.363, 10.288, 23.117], [2.9, 9.16, 15.53], [6.863, 6.41, 24.586], [6.864, 8.852, 24.643], [8.615, 1.208, 22.634], [1.789, 6.052, 19.907], [1.615, 3.921, 22.825], [6.93, 5.023, 21.028], [3.365, 3.601, 24.642], [3.364, 5.04, 23.112], [8.613, 7.706, 24.213], [5.115, 2.456, 24.216], [3.366, 1.159, 24.586], [2.85, 9.945, 18.731], [1.61, 1.201, 22.636], [7.777, 9.436, 13.358], [0.849, 10.484, 18.871], [6.864, 10.294, 23.118], [8.642, 1.283, 20.521], [6.974, 2.446, 20.166], [6.616, 8.143, 17.83], [8.614, 2.456, 24.22], [8.701, 8.711, 15.992], [1.345, 0.427, 15.728], [6.868, 1.161, 24.594], [7.07, 6.397, 16.219], [0.059, 5.382, 20.935], [0.083, 8.842, 19.742], [9.21, 9.118, 18.341], [5.653, 1.391, 18.294], [7.358, 3.018, 17.848], [3.096, 3.652, 17.268], [5.349, 3.476, 14.71], [0.076, 6.861, 18.636], [3.412, 5.85, 13.946], [6.543, 8.713, 15.014], [9.779, 0.104, 16.803], [4.512, 9.66, 14.258], [6.876, 10.287, 20.872], [8.407, 5.442, 15.083], [1.77, 2.223, 20.412], [8.703, 1.352, 18.443], [2.877, 6.088, 18.036], [9.819, 6.251, 16.194], [6.56, 0.279, 16.128], [4.436, 7.704, 16.012], [9.268, 2.163, 15.894], [4.73, 2.22, 16.07], [1.974, 7.433, 14.978], [5.611, 4.662, 13.261]]}, "structure_after_r2SCAN": {"cell_angstrom": [10.5, 10.5, 30.0], "elements": "O O O O O O Si Si O Si Si O Si Si O O O Si O O O O O Si O Si O O O O O O Si O O Si Si Si O Si O O O O Si O O O Si O O Si Si Si O Si O O O Si O Si O O O Si O O O Si O O O Hf O Hf O O Hf O O O O O Hf Hf O O O O O O Hf O Hf O O O O Hf O O O O O O Hf Hf Hf Hf O O Hf O O O Hf Hf O O O Hf O O O Hf Hf Hf O Hf O O O Hf Hf O O Hf O O O O O Hf O O Th Th Mg O Th Th Th O O Mg Th O O O O O O O O O", "tags": "0100101101011100000011111000011001011101100101010000111000100011111111112112211222121222121121121111222111121211222221222121222221211211121121111111111111111111111111", "positions_angstrom": [[6.141, 8.973, 7.65], [10.243, 5.428, 11.491], [9.391, 1.949, 9.41], [10.166, 5.298, 6.604], [0.868, 7.573, 10.167], [6.963, 2.756, 8.763], [8.361, 3.22, 9.551], [8.573, 2.652, 14.551], [1.742, 6.793, 5.832], [4.438, 8.79, 10.814], [8.683, 5.002, 7.21], [8.955, 0.4, 11.459], [9.1, 4.585, 12.213], [3.874, 10.013, 12.76], [5.403, 3.307, 6.805], [3.148, 7.397, 8.009], [1.824, 9.548, 8.334], [3.17, 6.574, 6.604], [3.683, 3.306, 8.783], [4.172, 9.455, 9.4], [5.305, 9.731, 11.8], [3.995, 10.145, 16.882], [5.728, 7.003, 13.325], [2.967, 3.958, 10.134], [4.754, 7.275, 10.449], [0.199, 6.823, 6.355], [8.494, 9.266, 6.926], [4.538, 7.1, 5.876], [6.724, 8.22, 5.355], [2.424, 2.87, 11.19], [2.099, 6.158, 12.206], [7.877, 6.436, 6.989], [0.592, 8.653, 8.92], [1.789, 5.049, 9.829], [10.077, 9.801, 9.404], [9.039, 0.414, 9.866], [1.073, 0.458, 14.085], [8.624, 0.146, 12.998], [7.638, 0.006, 9.165], [6.492, 5.754, 12.649], [3.784, 1.138, 12.602], [3.407, 5.007, 6.856], [8.854, 4.558, 8.784], [1.918, 8.541, 17.208], [5.357, 8.448, 6.294], [8.11, 5.688, 13.031], [4.016, 9.436, 6.636], [3.37, 3.482, 13.696], [8.147, 7.855, 6.144], [7.968, 3.675, 6.525], [6.979, 1.038, 6.817], [7.304, 10.127, 7.638], [2.76, 2.376, 12.703], [5.224, 5.785, 10.222], [7.947, 1.518, 13.596], [4.506, 4.257, 7.772], [0.11, 7.644, 7.757], [5.345, 5.358, 8.685], [9.43, 3.731, 13.608], [3.329, 9.028, 8.084], [9.567, 7.525, 5.376], [6.842, 2.643, 7.153], [8.345, 3.609, 11.15], [7.398, 3.54, 15.288], [3.121, 8.891, 11.763], [5.213, 0.728, 16.747], [4.166, 4.765, 10.901], [2.206, 9.904, 13.646], [6.614, 5.719, 11.025], [1.142, 6.13, 10.914], [10.035, 0.001, 13.852], [1.342, 1.862, 13.355], [10.32, 3.548, 24.574], [8.65, 5.612, 20.32], [1.876, 4.793, 15.795], [10.318, 10.238, 23.049], [5.069, 9.12, 22.762], [5.296, 4.265, 18.257], [6.247, 8.279, 19.686], [5.068, 6.398, 22.562], [5.069, 3.868, 22.752], [6.816, 3.549, 24.572], [1.689, 3.986, 18.996], [8.568, 9.123, 22.756], [5.153, 0.978, 20.268], [6.818, 4.987, 23.042], [10.321, 6.354, 24.514], [10.316, 1.105, 24.526], [4.148, 2.769, 20.307], [1.568, 9.118, 22.757], [9.978, 10.16, 20.962], [3.265, 5.207, 20.914], [1.568, 7.646, 24.146], [3.196, 0.256, 20.755], [1.253, 6.499, 16.635], [8.569, 3.873, 22.76], [8.224, 5.006, 18.447], [2.725, 1.441, 18.348], [4.585, 4.866, 15.843], [5.201, 6.295, 17.237], [5.076, 1.147, 22.565], [8.568, 6.401, 22.56], [3.315, 8.794, 24.576], [8.207, 7.463, 19.916], [1.951, 8.091, 19.878], [4.766, 9.541, 19.346], [5.051, 4.593, 20.266], [1.568, 2.399, 24.151], [8.582, 7.16, 17.456], [5.068, 7.647, 24.149], [10.018, 2.487, 20.483], [5.222, 6.584, 19.408], [10.321, 4.985, 23.043], [3.319, 6.352, 24.518], [1.573, 6.395, 22.56], [10.317, 8.796, 24.573], [3.318, 10.232, 23.048], [2.871, 9.055, 15.474], [6.818, 6.355, 24.517], [6.819, 8.796, 24.575], [8.57, 1.153, 22.565], [1.749, 5.962, 19.828], [1.57, 3.866, 22.756], [6.883, 4.958, 20.968], [3.32, 3.546, 24.573], [3.319, 4.984, 23.043], [8.568, 7.651, 24.144], [5.07, 2.401, 24.147], [3.321, 1.104, 24.517], [2.809, 9.83, 18.662], [1.564, 1.146, 22.568], [7.746, 9.379, 13.308], [0.801, 10.363, 18.784], [6.819, 10.238, 23.05], [8.594, 1.194, 20.444], [6.928, 2.379, 20.099], [6.581, 8.026, 17.784], [8.569, 2.4, 24.151], [8.656, 8.578, 15.915], [1.299, 0.291, 15.698], [6.823, 1.106, 24.525], [7.031, 6.296, 16.149], [0.025, 5.312, 20.877], [0.046, 8.754, 19.684], [9.185, 8.977, 18.267], [5.614, 1.3, 18.232], [7.292, 2.973, 17.829], [3.078, 3.529, 17.211], [5.372, 3.346, 14.65], [0.071, 6.756, 18.578], [3.444, 5.774, 13.924], [6.529, 8.584, 14.955], [9.682, -0.012, 16.738], [4.497, 9.581, 14.231], [6.833, 10.22, 20.812], [8.384, 5.354, 15.045], [1.714, 2.13, 20.345], [8.626, 1.254, 18.367], [2.872, 5.985, 17.967], [9.799, 6.133, 16.148], [6.571, 0.149, 16.096], [4.422, 7.575, 15.918], [9.384, 2.086, 15.81], [4.73, 2.088, 15.997], [1.972, 7.324, 14.919], [5.706, 4.503, 13.201]]}, "run_times": ["melt and quench of 2 cells with the learned potential PET-MAD, 64 runs (166 atoms): 3,061 to 6,061 s each on 4 vCPUs (AMD EPYC, Intel Xeon).", "r²SCAN relaxation, 127 runs (166 atoms): 162 to 914 s each on 16 vCPUs (AMD EPYC, Intel Xeon).", "HSE06 single point, 4 runs (166 atoms): 492 to 948 s each on 16 vCPUs (AMD EPYC, Intel Xeon)."]}